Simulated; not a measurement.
{"formula": "Ba2V3O9", "space_group": "P2_1", "property": "spontaneous polarisation and its reversal", "method": {"name": "r²SCAN+U (U = 1 eV on V), by the Berry phase along a path from a relaxed non-polar structure, at 0 K", "program": "The DFT code, with our own scripts for that structure, the path, the branch and the barrier", "known_error": "In our tests on 22 ferroelectric phases, the polarisation at 0 K was typically 28% from the one measured at finite temperature and usually too high, by half or more in all five with barriers under 5 meV per atom. At worst it was 6.6 times the measured one in SrBi₂Ta₂O₉ and 3.5 times in Sn₂P₂S₆, or 1.9 and 2.3 times other published values, which we took up only after seeing those misses. No measurement tests the barrier or the field."}, "notes": ["The polarisation is the change from the reference, a non-polar structure halfway to the reversed crystal, on the one branch that the Berry phase follows over 6 points of a path from there to the crystal, which are interpolated and not relaxed. It is the charge that this route carries, and one that moves other atoms, or turns whole molecules, can give another size or the opposite sign.", "The shifts of the crystal's sites run from the reference to the crystal, and are measured from the mean of the O atoms.", "The reference is the top of the path. Another route could be easier.", "The remaining notes are on the crystal's structure and ground state.", "r²SCAN+U can choose the wrong magnetic order, or give one to a crystal that really has none.", "A U can give moments to a compound with one d electron that really has none, as it does the metal SrVO₃, and VO₂, whose ions really pair."], "caution": "Some of these results are doubtful; see the notes after them.", "structure": {"cell": {"a": 8.341, "b": 5.884, "c": 9.365, "beta": 114.53}, "sites": [["Ba", "2a", 0.2041, 0, 0.0904], ["Ba", "2a", 0.2041, 0.5313, 0.7327], ["V", "2a", 0.0832, 0.5011, 0.309], ["V", "2a", 0.486, 0.506, 0.1828], ["V", "2a", 0.4772, 0.2287, 0.4909], ["O", "2a", 0.0093, 0.7383, 0.2004], ["O", "2a", 0.0178, 0.2816, 0.1811], ["O", "2a", 0.0169, 0.9645, 0.5716], ["O", "2a", 0.2767, 0.5127, 0.049], ["O", "2a", 0.3223, 0.5054, 0.4252], ["O", "2a", 0.3397, 0.0112, 0.4253], ["O", "2a", 0.3792, 0.99, 0.9078], ["O", "2a", 0.4821, 0.7604, 0.702], ["O", "2a", 0.474, 0.2535, 0.7019]], "relaxed_in": "r²SCAN+U (U = 1 eV on V)", "starting_structure": "a measured one from the Crystallography Open Database"}, "values": {"spontaneous_polarisation_μC_per_cm2": 7.9, "switching_barrier_upper_bound_meV_per_atom": 6.9, "polar_well_depth_upper_bound_meV_per_atom": null, "ideal_switching_field_upper_bound_MV_per_cm": null, "its_components_along_the_axes_μC_per_cm2": {"b": -7.9}, "quanta_between_branches_μC_per_cm2": {"b": 22.5}, "shifts_along_the_polarisation_Å": {"Ba1": 0.01, "Ba2": -0.17, "V1": 0.01, "V2": -0.02, "V3": 0.14, "O1": -0.02, "O2": -0.07, "O3": 0.22, "O4": -0.06, "O5": -0.02, "O6": -0.05, "O7": 0.07, "O8": -0.04, "O9": -0.02}, "reference_band_gap_eV": 1.35, "reference_energy_above_the_crystal_meV_per_atom": null, "reference_structure": {"space_group": "P2_1/m", "cell": {"a": 8.487, "b": 5.784, "c": 9.416, "beta": 115}, "sites": [["Ba", "2e", 0.2903, 0.25, 0.4075], ["Ba", "2e", 0.7004, 0.25, 0.2328], ["V", "2a", 0, 0, 0], ["V", "2e", 0.5835, 0.25, 0.8045], ["V", "2e", 0.9941, 0.25, 0.6849], ["O", "2e", 0.1286, 0.25, 0.5969], ["O", "2e", 0.1448, 0.25, 0.0729], ["O", "2e", 0.4864, 0.25, 0.9252], ["O", "2e", 0.7869, 0.25, 0.5508], ["O", "2e", 0.8199, 0.25, 0.916], ["O", "4f", 0.0306, 0.0021, 0.8017], ["O", "4f", 0.4864, 0.5172, 0.3137]]}}, "ground_state": {"method": "r²SCAN+U", "program": "dft", "energy_above_hull_meV_per_atom": 0, "magnetic_order": "antiferromagnetic"}, "notes_on_the_results": {"notes": ["Relaxed with its symmetry held, the reference came out 6.9 meV per atom above the crystal. It is given with its own axes, origin and order of sites.", "The ideal field, which is too unsure to be given as a value, came out as 15.3 MV/cm, from the path's steepest slope of the energy against the polarisation, with the whole crystal turning over at once. Real crystals switch at far lower fields, by moving the walls between domains, if they don't break down first.", "The path has a gap at every point that was calculated.", "With a U this crystal's electrons have several states, which weren't searched again in the reference. That could therefore lie lower, so its energy, the well's depth and the field aren't given as values.", "The remaining notes are on the crystal's structure and ground state.", "In rougher runs, whose k-points may differ, another magnetic order has nearly the lowest one's energy, and a gap in r²SCAN+U that is about 0.4 eV narrower."]}, "run_times": {"this_property": ["r²SCAN+U relaxation (28 atoms, 24 k-points, spin-polarised, 11 steps): 7.4 min on 16 vCPUs (Intel Xeon).", "r²SCAN+U single point (28 atoms, 96 k-points, spin-polarised): 2.1 min on 16 vCPUs (AMD EPYC).", "r²SCAN+U single point with band energies, 2 runs (28 atoms, 96 k-points, spin-polarised): 2.2 min (bands at 75 k-points) and 4.0 min (bands at 110 k-points) on 16 vCPUs (AMD EPYC).", "r²SCAN+U single point with Berry-phase polarisation, 6 runs (28 atoms, 45 k-points, spin-polarised): 2.1 to 4.5 min each on 16 vCPUs, summing to 18 min.", "Together these used 9.0 vCPU-hours."]}}